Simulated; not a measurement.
{"formula": "Ba2Pt4AgIn3", "space_group": "P-4m2", "property": "Bader charges", "method": {"name": "r²SCAN, with Bader's analysis of the density", "program": "our DFT code", "known_error": "In our tests on over 100 crystals, our DFT code's and VASP's mean charges of an element differed by 0.01 e in the median, and by about 0.3 e at most, in perchlorates, where our DFT code's match a calculation with all the electrons."}, "notes": ["Sites are numbered by element in the order of the structure's list, and are given only where an element's atoms differ by 0.05 e or more.", "A Bader charge is not an oxidation state: in a salt it's usually smaller, and in an alloy it also counts how the atoms share the space.", "Our own script averages the atoms' charges, and gives any maximum of the density on a bond between two like atoms of a non-metal or metalloid to those atoms.", "Electrons between the atoms, as in an electride, count as an atom's unless the density has a maximum there.", "The values leave out spin–orbit coupling."], "values": {"mean_charges_e": {"Ba": 1.35, "Pt": -1.08, "Ag": -0.06, "In": 0.56}, "charges_of_unlike_sites_e": {"Pt1": -1.02, "Pt2": -1.0, "Pt3": -1.15, "In1": 0.5, "In2": 0.59}, "mean_basin_volumes_Å3": {"Ba": 25.8, "Pt": 27.4, "Ag": 20.9, "In": 19.7}}, "structure": {"cell": {"a": 4.727, "c": 10.798}, "sites": [["Ba", "2g", 0, 0.5, 0.2468], ["Pt", "1a", 0, 0, 0], ["Pt", "1b", 0.5, 0.5, 0], ["Pt", "2g", 0, 0.5, 0.6338], ["Ag", "1c", 0.5, 0.5, 0.5], ["In", "1d", 0, 0, 0.5], ["In", "2g", 0, 0.5, 0.881]], "relaxed_in": "r²SCAN", "starting_structure": "a calculated one from the Alexandria database"}, "ground_state": {"method": "r²SCAN", "program": "our DFT code", "energy_above_hull_meV_per_atom": 38, "magnetic_order": "none"}, "run_times": {"this_property": ["Our DFT code, r²SCAN single point with Bader charges (10 atoms, 384 k-points): 58 s on 4 vCPUs (AMD EPYC)."]}}